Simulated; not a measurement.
{"formula": "Sr3Fe2O5", "space_group": "Cmmm", "property": "effective masses", "method": {"name": "r²SCAN+U without spin–orbit coupling or phonons, as the bare bands' conductivity masses, averaged over each edge's carriers at 300 K", "program": "The DFT code and BoltzTraP2 26.3.1", "known_error": "We have no test on magnets, whose masses depend strongly on the functional and the U."}, "notes": ["A carrier's mass is the harmonic mean over directions.", "The distance to the next band is the least at one k-point, among the states within 0.1 eV of the edge.", "The masses are averaged over magnetic domains.", "The moments are held in their order, which a real crystal may have lost at 300 K. Another order, even of nearly the same energy, can halve or double a heavy mass.", "Values are capped at 50 mₑ. A heavier mass is only rough, and the interpolation's noise can make it far too light.", "These masses can depend strongly on the U, and with the same U two codes differed by a quarter in one of our tests. Real carriers in such a crystal may hop as small polarons, which are left out.", "The remaining notes are on the crystal's structure and ground state.", "A real form can lie above another if it is made at high pressure or temperature. DFT can also misrank two forms, as r²SCAN puts rutile above anatase, and hcp Co above bcc.", "In our tests on oxides, the gap in r²SCAN with a U missed measured ones by 0.5 eV on average, and was about as often too wide as too narrow.", "r²SCAN+U can choose the wrong magnetic order, or give one to a crystal that really has none."], "caution": "The crystal's structure or ground state is in some doubt; see the notes after the results.", "values": {"electron_mass_mₑ": 0.52, "electron_masses_by_direction_mₑ": {"along c": 0.23, "along a": 0.75, "along b": "over 50"}, "electron_density_of_states_mass_mₑ": 1.4, "effective_density_of_conduction_states_at_300_K_per_cm3": 4.1e+19, "distance_to_the_next_conduction_band_of_its_spin_eV": 0.91, "hole_mass_mₑ": 1.8, "hole_masses_by_direction_mₑ": {"along a": 0.71, "along b": 3.5, "along c": "over 50"}, "hole_density_of_states_mass_mₑ": 6.7, "effective_density_of_valence_states_at_300_K_per_cm3": 4.3e+20, "distance_to_the_next_valence_band_of_its_spin_eV": 0.15}, "structure": {"cell": {"a": 4.047, "b": 20.872, "c": 3.361}, "sites": [["Sr", "2a", 0, 0, 0], ["Sr", "4i", 0, 0.1878, 0], ["Fe", "4j", 0, 0.4035, 0.5], ["O", "2c", 0.5, 0, 0.5], ["O", "4j", 0, 0.0958, 0.5], ["O", "4j", 0, 0.3083, 0.5]], "relaxed_in": "r²SCAN+U (U = 2.5 eV on Fe)", "starting_structure": "a calculated one from the Materials Project"}, "ground_state": {"method": "r²SCAN+U", "program": "dft", "energy_above_hull_meV_per_atom": 88, "magnetic_order": "antiferromagnetic"}, "notes_on_the_results": {"notes": ["Electrons: 0.23 mₑ along c, 0.75 along a and 71 along b, with a harmonic mean of 0.52. Their density-of-states mass, with all bands and valleys, is 1.40 mₑ. At the edge's own wavevector, the next band of its spin lies 0.99 eV higher. Among the states within 0.1 eV of the edge, that vertical distance falls to about 0.91 eV.", "Holes: 0.71 mₑ along a, 3.49 along b and 73 along c, with a harmonic mean of 1.75. Their density-of-states mass, with all bands and valleys, is 6.69 mₑ. At the edge's own wavevector, the next band of its spin lies 0.20 eV lower. Among the states within 0.1 eV of the edge, that vertical distance falls to about 0.15 eV.", "The magnetic cell is twice as large as the crystal's primitive cell. That folds the bands, so the next band can be the same one, brought from another wavevector.", "The remaining notes are on the crystal's structure and ground state.", "Another structure of this formula, one from the Materials Project in space group Immm, lies 73 meV per atom below the crystal.", "The lowest calculated mixture of competing phases rests on the fitted energy of Fe, with which that metal's compounds are usually off by 0.1 eV for each of its atoms, and seldom by over 0.3. Alloys and other metal-rich compounds of Fe are left out in r²SCAN+U, and one of them might lower the mixture."]}, "run_times": {"this_property": ["r²SCAN+U single point with band energies, 7 runs (20 atoms, 147 k-points, spin-polarised): from 14 s (bands at 1 k-point) to 63 s (bands at 320 k-points) on 16 vCPUs, summing to 4.3 min.", "BoltzTraP2, band interpolation and Boltzmann transport (20 atoms, 6 bands, 739 irreducible k-points): 26 s on 4 vCPUs (AMD EPYC).", "Together these used 70 vCPU-minutes."]}}